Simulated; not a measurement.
{"material": "amorphous Ta₀.₆Sc₀.₄O₂.₁ on GaN", "family": "amorphous insulators on GaN and silicon carbide", "design": {"channel": "GaN", "host": "Ta", "guest": "Sc", "share": 0.4, "nitrogen": 0}, "what": "one cell of amorphous Ta₀.₆Sc₀.₄O₂.₁", "formula": "Sc13Ta19O67", "method": "Quenched from the melt with the learned potential PET-MAD, which also gave the vibrations, and relaxed with its cell in r²SCAN (our DFT code). The gap with vibrations is from one snapshot, so its difference from the gap at rest is noisy. A gap is at Γ. It passes over one filled level for every 20 anions, and up to as many empty ones that are spread over fewer than ten atoms. The optical permittivity is from r²SCAN in VASP.", "check_against_measurements": {"summary": "Barriers for holes were compared with 18 photoemission values from three groups, mostly of simple oxides on GaN. A change of insulator within one group's values was 0.63 eV off, against 1.03 eV for predicting no change, but among the metal oxides alone it was hardly better than predicting no change. Barriers for electrons failed the same check (1.6 eV off, no better than no change), and oxynitrides, the interface's own dipole and the other properties are unchecked.", "properties": {"barrier for holes": {"bar": "missed, with an error in a change of 0.63 eV, where 0.5 was allowed and predicting no change gives 1.03", "least_change_taken_as_resolved": "0.65 eV"}}, "failed": {"barrier for electrons": "an error in a change of 1.63 eV, against a bar of 0.50 and 1.60 for predicting no change"}}, "known_limit": "Against 12 measured cases on GaN and SiC, ten of this method's conduction edges were within about 0.8 eV, as often high as low. MgO's was about 3 eV too low, and that of an oxide of Al and Ti 1.5 eV too high. So a change in the barrier for electrons between insulators was no better than predicting none.", "caveats": ["By our own rule, a cell is partly crystallised if its cations' strongest Bragg peak is over half a perfect crystal's. Glassy ones have 0.15 to 0.4 of it, and some lie between.", "The hybrid's gaps of these glasses can miss those of real films by about 2 eV either way. Silica's is 9.9 eV against a measured 8.9 (Afanas'ev and Stesmans, 2000), and MgO's barriers on GaN are 2.3 eV for holes and 0.1 for electrons, against a measured 1.2 and 2.8 (Supardan and colleagues, 2019)."], "quench_ps": 13.8, "partly_crystallised": false, "density_g_cm3": 6.286, "optical_permittivity_zz": 4.141, "gap_ev": {"r2scan": 3.639, "hse06": 4.688, "dielectric_dependent_pbe0": 5.378, "dielectric_dependent_pbe0_with_vibrations": 5.145}, "cations": {"Sc": {"anions_around": 6.462, "median_bond_angstrom": 2.128}, "Ta": {"anions_around": 5.789, "median_bond_angstrom": 1.966}}, "largest_force_left_ev_angstrom": 0.024, "structure_from_learned_potential": {"lattice_angstrom": [[11.03, 0.0, 0.0], [0.0, 11.03, 0.0], [0.0, 0.0, 11.03]], "sites_fractional": [["O", 0.2016, 0.678, 0.3742], ["O", 0.1532, 0.7405, 0.0464], ["O", 0.8268, 0.7292, 0.6575], ["Sc", 0.694, 0.7532, 0.7936], ["Sc", 0.551, 0.5958, 0.3042], ["O", 0.9812, 0.0005, 0.9354], ["Ta", 0.456, 0.3799, 0.4976], ["Sc", 0.9115, 0.3955, 0.4857], ["O", 0.7677, 0.5789, 0.8351], ["O", 0.5949, 0.8383, 0.6513], ["Ta", 0.2527, 0.8424, 0.966], ["O", 0.634, 0.5007, 0.1612], ["O", 0.2471, 0.0133, 0.0165], ["Sc", 0.9349, 0.5873, 0.7292], ["O", 0.2366, 0.9116, 0.4794], ["O", 0.0771, 0.3495, 0.5842], ["O", 0.8082, 0.2879, 0.307], ["O", 0.7621, 0.3556, 0.0451], ["O", 0.337, 0.4537, 0.8433], ["O", 0.8016, 0.8689, 0.8759], ["Sc", 0.3249, 0.8083, 0.3004], ["Ta", 0.2429, 0.0589, 0.1947], ["O", 0.6648, 0.6696, 0.4639], ["O", 0.9526, 0.0247, 0.6813], ["O", 0.5418, 0.1508, 0.8353], ["O", 0.0033, 0.5994, 0.5494], ["O", 0.1986, 0.1336, 0.5615], ["O", 0.4616, 0.5542, 0.4708], ["Ta", 0.1849, 0.2905, 0.4613], ["O", 0.041, 0.3116, 0.3671], ["Ta", 0.5193, 0.7188, 0.5521], ["O", 0.6155, 0.2084, 0.1326], ["Sc", 0.0687, 0.9894, 0.5425], ["O", 0.2556, 0.4183, 0.3528], ["Sc", 0.983, 0.8701, 0.7916], ["Ta", 0.6248, 0.2542, 0.951], ["Ta", 0.7279, 0.543, 0.0083], ["O", 0.0612, 0.5879, 0.187], ["O", 0.4603, 0.8018, 0.4223], ["Ta", 0.6743, 0.3357, 0.2221], ["O", 0.0747, 0.0821, 0.1611], ["O", 0.8441, 0.5308, 0.3815], ["Ta", 0.334, 0.0524, 0.4712], ["Ta", 0.915, 0.3415, 0.9274], ["Sc", 0.1672, 0.7038, 0.5581], ["Ta", 0.8498, 0.6675, 0.4808], ["O", 0.2568, 0.2199, 0.1098], ["O", 0.8532, 0.2368, 0.5712], ["O", 0.3587, 0.7185, 0.8912], ["O", 0.5657, 0.3504, 0.6141], ["O", 0.6644, 0.9324, 0.0738], ["O", 0.0607, 0.8265, 0.624], ["O", 0.9875, 0.6984, 0.8802], ["O", 0.352, 0.7187, 0.6256], ["O", 0.5373, 0.8953, 0.8676], ["O", 0.012, 0.4385, 0.8176], ["Ta", 0.361, 0.6077, 0.7681], ["Sc", 0.0981, 0.1338, 0.9713], ["O", 0.1768, 0.8998, 0.2385], ["O", 0.9858, 0.0426, 0.3923], ["Ta", 0.5515, 0.0058, 0.7409], ["O", 0.801, 0.6693, 0.0932], ["O", 0.1698, 0.8826, 0.8298], ["O", 0.203, 0.2669, 0.8766], ["O", 0.1952, 0.5825, 0.7101], ["O", 0.8565, 0.038, 0.182], ["O", 0.9967, 0.2702, 0.0537], ["O", 0.4366, 0.0268, 0.6121], ["O", 0.5329, 0.5995, 0.7105], ["O", 0.8151, 0.4836, 0.622], ["O", 0.2127, 0.1488, 0.3435], ["O", 0.3802, 0.0032, 0.3049], ["O", 0.5862, 0.7424, 0.21], ["O", 0.2557, 0.473, 0.0928], ["O", 0.3027, 0.3825, 0.5859], ["O", 0.6064, 0.4239, 0.9026], ["O", 0.9398, 0.8352, 0.101], ["Sc", 0.9832, 0.911, 0.2632], ["Ta", 0.3033, 0.3409, 0.9974], ["O", 0.6057, 0.6763, 0.9614], ["O", 0.3909, 0.8498, 0.0977], ["O", 0.4603, 0.292, 0.0037], ["O", 0.9103, 0.7895, 0.3842], ["Ta", 0.555, 0.8088, 0.0626], ["O", 0.7058, 0.0565, 0.6934], ["Ta", 0.2202, 0.551, 0.2511], ["Sc", 0.6707, 0.4527, 0.7261], ["Ta", 0.9794, 0.6729, 0.0531], ["Sc", 0.9566, 0.1765, 0.2676], ["O", 0.5606, 0.3805, 0.3445], ["O", 0.7664, 0.2999, 0.8111], ["O", 0.3739, 0.6295, 0.2336], ["O", 0.7618, 0.1258, 0.9528], ["Sc", 0.1751, 0.394, 0.7353], ["O", 0.977, 0.2092, 0.8261], ["O", 0.3955, 0.2233, 0.449], ["Ta", 0.8274, 0.981, 0.021], ["Ta", 0.8477, 0.1566, 0.7118], ["O", 0.9095, 0.5068, 0.0062]]}, "structure_after_r2scan": {"lattice_angstrom": [[11.168, 0.037, -0.022], [0.037, 11.2, 0.112], [-0.022, 0.112, 10.761]], "sites_fractional": [["O", 0.2048, 0.6802, 0.3736], ["O", 0.1525, 0.7406, 0.0474], ["O", 0.8237, 0.7248, 0.6503], ["Sc", 0.7026, 0.7519, 0.7877], ["Sc", 0.5478, 0.5961, 0.3022], ["O", 0.98, 0.0031, 0.9361], ["Ta", 0.4523, 0.3796, 0.5001], ["Sc", 0.9093, 0.3865, 0.4814], ["O", 0.769, 0.5776, 0.8323], ["O", 0.5905, 0.8364, 0.6533], ["Ta", 0.2526, 0.8418, 0.9669], ["O", 0.6398, 0.5003, 0.1665], ["O", 0.2424, 0.0117, 0.0139], ["Sc", 0.9358, 0.5875, 0.7269], ["O", 0.2376, 0.9171, 0.4886], ["O", 0.0771, 0.3524, 0.5836], ["O", 0.8089, 0.2853, 0.3151], ["O", 0.7641, 0.3569, 0.0462], ["O", 0.3368, 0.4553, 0.8462], ["O", 0.8043, 0.8684, 0.8724], ["Sc", 0.3266, 0.8061, 0.2949], ["Ta", 0.241, 0.0574, 0.1944], ["O", 0.6632, 0.6637, 0.4635], ["O", 0.9542, 0.0291, 0.6854], ["O", 0.5473, 0.1543, 0.8316], ["O", 0.0043, 0.6072, 0.5475], ["O", 0.1987, 0.1365, 0.5692], ["O", 0.4618, 0.5504, 0.471], ["Ta", 0.1849, 0.289, 0.4628], ["O", 0.0416, 0.3048, 0.3648], ["Ta", 0.5208, 0.7167, 0.5531], ["O", 0.6229, 0.2103, 0.1328], ["Sc", 0.0713, 0.9948, 0.5473], ["O", 0.2515, 0.4218, 0.3561], ["Sc", 0.9855, 0.872, 0.7939], ["Ta", 0.6262, 0.2574, 0.9499], ["Ta", 0.7298, 0.5454, 0.0099], ["O", 0.062, 0.5858, 0.1881], ["O", 0.4615, 0.7951, 0.4161], ["Ta", 0.6766, 0.3354, 0.2269], ["O", 0.0742, 0.0821, 0.1603], ["O", 0.8449, 0.5253, 0.3755], ["Ta", 0.3312, 0.0556, 0.4731], ["Ta", 0.9146, 0.3451, 0.9291], ["Sc", 0.165, 0.7096, 0.5585], ["Ta", 0.8489, 0.6612, 0.4733], ["O", 0.2603, 0.2155, 0.1102], ["O", 0.8494, 0.2357, 0.5772], ["O", 0.3591, 0.718, 0.8949], ["O", 0.5625, 0.351, 0.6193], ["O", 0.6671, 0.9289, 0.0756], ["O", 0.0547, 0.8298, 0.6225], ["O", 0.9862, 0.6976, 0.8783], ["O", 0.3529, 0.7161, 0.6224], ["O", 0.5276, 0.904, 0.8744], ["O", 0.0123, 0.4406, 0.8188], ["Ta", 0.3611, 0.6088, 0.7699], ["Sc", 0.0954, 0.1362, 0.9694], ["O", 0.1767, 0.8998, 0.2405], ["O", 0.9855, 0.0388, 0.3931], ["Ta", 0.5537, 0.0097, 0.7416], ["O", 0.8028, 0.669, 0.0949], ["O", 0.1704, 0.8825, 0.8265], ["O", 0.201, 0.2714, 0.8774], ["O", 0.1961, 0.5858, 0.7113], ["O", 0.8581, 0.0368, 0.1801], ["O", 0.9952, 0.2713, 0.0589], ["O", 0.4406, 0.0319, 0.6111], ["O", 0.5316, 0.5989, 0.7119], ["O", 0.8196, 0.4828, 0.618], ["O", 0.2092, 0.1448, 0.3466], ["O", 0.3777, 0.0044, 0.3059], ["O", 0.5845, 0.7393, 0.205], ["O", 0.2574, 0.4674, 0.0953], ["O", 0.3014, 0.3811, 0.5905], ["O", 0.6079, 0.4261, 0.9031], ["O", 0.9394, 0.8338, 0.0987], ["Sc", 0.9857, 0.9107, 0.2618], ["Ta", 0.3057, 0.3393, 0.9976], ["O", 0.6118, 0.6812, 0.958], ["O", 0.3907, 0.8505, 0.0995], ["O", 0.4622, 0.2909, 0.0006], ["O", 0.9066, 0.7825, 0.3735], ["Ta", 0.5542, 0.8128, 0.0554], ["O", 0.7084, 0.0494, 0.692], ["Ta", 0.2217, 0.5532, 0.25], ["Sc", 0.6731, 0.4549, 0.7225], ["Ta", 0.9773, 0.6727, 0.0553], ["Sc", 0.9559, 0.1742, 0.2658], ["O", 0.5582, 0.3727, 0.3465], ["O", 0.7674, 0.3043, 0.8117], ["O", 0.3735, 0.6293, 0.2292], ["O", 0.7624, 0.1229, 0.9419], ["Sc", 0.1752, 0.4, 0.7356], ["O", 0.975, 0.213, 0.829], ["O", 0.3857, 0.2279, 0.4485], ["Ta", 0.8263, 0.9795, 0.0189], ["Ta", 0.8444, 0.1528, 0.7207], ["O", 0.9081, 0.5079, 0.01]]}, "run_times": ["r²SCAN and HSE06 on the channel's crystal in our DFT code (4 atoms): 11 s on 16 vCPUs (Intel Xeon).", "melt, quench and vibrations of the glass with PET-MAD, 6 runs (99 atoms): 2,067 to 2,148 s each on 4 vCPUs (AMD EPYC).", "r²SCAN relaxation of the glass in our DFT code, 6 runs (99 atoms): 135 to 538 s each on 16 vCPUs (AMD EPYC, Intel Xeon).", "levels of the glass in our DFT code, once with HSE06 and twice with dielectric-dependent PBE0, 6 runs (99 atoms): 218 to 419 s each on 16 vCPUs (AMD EPYC).", "melt and quench of the insulator on the channel with PET-MAD, 10 runs (282 atoms): 587 to 1,859 s each on 16 vCPUs (AMD EPYC, Intel Xeon).", "r²SCAN relaxation of the stack in our DFT code, 10 runs (372 atoms): 340 to 882 s each on 16 vCPUs (AMD EPYC, Intel Xeon)."]}